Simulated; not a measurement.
{"formula": "Sm2OS2", "space_group": "P2_1/c", "property": "refractive index and optical absorption", "method": {"name": "r²SCAN by independent particles, moved to HSE06's gap, without excitons, local fields, phonons or spin–orbit coupling", "program": "our DFT code"}, "notes": ["The 4f electrons of Sm are held in the core, so every transition from or to them is missing, and the real crystal can absorb light below these onsets.", "The onsets share the error of HSE06's gap. In our tests on six semiconductors with 4f electrons in the core, HSE06's gap was narrower than the measured one, mostly an edge of absorption, by 0.35 eV on average and by up to 0.6.", "Coordinates of k are in the reciprocal axes of the conventional cell.", "The remaining notes are on the crystal's structure and ground state.", "Sm is calculated as trivalent, with its 4f electrons held in the core, so their moment and levels are left out. Its PAW file is pslibrary's, regenerated with an added f projector that was set by agreement with VASP.", "Sm's empty 4f level may really lie below the conduction band, and narrow the gap.", "The gap in r²SCAN is usually too narrow, unless a real 4f level lies inside it."], "caution": "The crystal's structure or ground state is in some doubt; see the notes after the results.", "structure": {"cell": {"a": 8.442, "b": 7.071, "c": 6.998, "beta": 99.01}, "sites": [["Sm", "4e", 0.079, 0.1389, 0.3173], ["Sm", "4e", 0.362, 0.5549, 0.249], ["O", "4e", 0.117, 0.0875, 0.6493], ["S", "4e", 0.1777, 0.6401, 0.5681], ["S", "4e", 0.4224, 0.2237, 0.4706]], "relaxed_in": "r²SCAN", "starting_structure": "a calculated one from the Materials Project"}, "values": {"refractive_index_at_long_wavelengths": 2.38, "electronic_permittivity": 5.66, "refractive_index_at_589_nm": 2.49, "refractive_index_at_589_nm_by_polarisation": {"at 41° from a": 2.43, "along b": 2.51, "at 32° from c": 2.51}, "birefringence_at_long_wavelengths": 0.068, "birefringence_at_589_nm": 0.08, "abbe_number": 17, "onset_of_direct_absorption_at_1_per_μm_eV": 3.5, "onset_above_band_gap_eV": 0.14, "onset_of_direct_absorption_at_10_per_μm_eV": 3.96, "direct_absorption_at_589_nm_per_μm": 0, "efficiency_of_an_ideal_solar_cell_0.5_μm_thick_by_direct_absorption_percent": 1.2}, "ground_state": {"method": "r²SCAN", "program": "our DFT code", "energy_above_hull_meV_per_atom": 4, "magnetic_order_without_4f_moments": "none"}, "notes_on_the_results": {"notes": ["Every transition is moved up by 0.60 eV, which makes the least direct gap 3.50 eV, as in HSE06. The band gap in HSE06 is 3.37 eV, and without phonons nothing is absorbed between the two.", "The transition across r²SCAN's least direct gap, at a point near k = (0.48, 0.31, −0.01), is weak: its Kane energy 2|p|²/m is 0.38 eV, as a mean over polarisations. The first transition at that point whose mean Kane energy is 1 eV or more lies 1.29 eV higher.", "Some polarisation reaches 1 per μm at 3.50 eV, and at 3.67 eV all of them do, a spread of 0.17 eV. The first polarisation lies nearly perpendicular to the ab plane and the last along a, 80° apart.", "Up to 11 eV, the mean ε₂, smoothed, has a peak of 9.0 at 6.9 eV.", "The remaining notes are on the crystal's structure and ground state.", "Learned potentials relaxed some other structures of this formula and put them higher, and DFT didn't calculate them, so one may still be lower."], "on_the_method": {"known_error": "We have no test with 4f electrons held in the core, and in our tests on 54 other crystals with direct gaps over 1.2 eV, it missed the refractive index measured below the gap by 3% on average."}}, "run_times": {"this_property": ["Our DFT code, HSE06 single point with band energies (20 atoms, 24 k-points, bands at 6 k-points): 5.2 min on 16 vCPUs (AMD EPYC).", "Our DFT code, r²SCAN single point with independent-particle optics, 2 runs (20 atoms, 40 k-points): 26 s (1 k-point for the optics, 77 empty bands) and 12 min (119 empty bands) on 4 vCPUs (AMD EPYC).", "Together these used 2.2 vCPU-hours."]}}